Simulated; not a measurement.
{"formula": "YNiCu2Zn", "space_group": "Imm2", "property": "orbital make-up of the electronic states", "method": {"name": "r²SCAN, with Löwdin's projections of the states", "program": "our DFT code", "known_error": "In our tests on 61 crystals, our DFT code and VASP agreed within 0.05 eV on a centre and 1 point on a share nine times in ten, but another choice of orbitals often changes a share by 10 to 60% of itself, and typically moves a centre by 0.1 eV, or by 0.3 for an early metal's d and 0.7 for a metal's p."}, "notes": ["Our DFT code projects the states on free atoms' orbitals, made orthogonal by Löwdin's method, and our own script averages over energy, so counts and shares are approximate.", "A shell's centre is the mean energy of the middle 80% of its filled states, over all its element's atoms, and its marks are the means around their 10% and 90% points. Its count includes its share of the bonds, so a formally empty shell has one too.", "In our tests against measurement (in arXiv:1505.05245 and arXiv:2007.11150), r²SCAN put the d states of Zn and Cd 1.6 to 3.2 eV too high.", "Energies are from the Fermi level, and states are counted down to −12 eV, or −17 for Y 4d and Zn 3d. A shell may have gaps between its marks, so its centre is a mean and needn't be a level. Weight in a distant band can pull a mark far out, and the centre too.", "Densities of states are of both spins, and are converged to about 5%, except beside narrow peaks and in dips. Those at the Fermi level are averaged over about 0.1 eV, so beside a steep edge they take in its tail.", "The d shell of Y is wide enough to take in part of the neighbours' states, so its weight in the filled states and at the Fermi level can be too high."], "caution": "Some of these results are doubtful; see the notes after them.", "structure": {"cell": {"a": 3.809, "b": 3.842, "c": 10.708}, "sites": [["Y", "2a", 0, 0, 0], ["Ni", "2a", 0, 0, 0.3973], ["Cu", "2a", 0, 0, 0.6166], ["Cu", "2b", 0, 0.5, 0.2599], ["Zn", "2b", 0, 0.5, 0.7582]], "relaxed_in": "r²SCAN", "starting_structure": "a calculated one from the Alexandria database"}, "values": {"filled_shells": {"Y 4d": {"electrons_per_atom": 2.3, "centre_eV": -2.48, "lower_mark_eV": -5.3, "upper_mark_eV": -0.3}, "Ni 3d": {"electrons_per_atom": 9.0, "centre_eV": -1.79, "lower_mark_eV": -3.3, "upper_mark_eV": -1.0}, "Cu 3d": {"electrons_per_atom": 9.8, "centre_eV": -3.24, "lower_mark_eV": -4.0, "upper_mark_eV": -2.0}, "Zn 3d": {"electrons_per_atom": 10.0, "centre_eV": -7.42, "lower_mark_eV": -7.5, "upper_mark_eV": -7.2}}, "states_at_the_fermi_level_per_eV_per_atom": 0.52, "mean_states_per_eV_per_atom_in_ranges_from_the_fermi_level": {"−1.5 to 0 eV": 0.92, "−0.3 to 0 eV": 0.52, "0 to 0.3 eV": 0.52, "0 to 1.5 eV": 0.56}, "shares_at_the_fermi_level_percent": {"Y 4d": 29, "Ni 3d": 20, "Cu 3d": 8, "the rest": 43}, "states_at_the_fermi_level_per_eV_per_atom_of_its_element": {"Y 4d": 0.76, "Ni 3d": 0.51, "Cu 3d": 0.11, "Zn 3d": 0.01}}, "ground_state": {"method": "r²SCAN", "program": "our DFT code", "energy_above_hull_meV_per_atom": 81, "magnetic_order": "none"}, "notes_on_the_results": {"notes": ["Within 1.5 eV of the Fermi level the density of states, per eV and atom and averaged over about 0.1 eV, is highest (2.78) at −1.40 eV. It stays above half of that from −1.83 to −1.23 eV, which reaches beyond those 1.5 eV. Within 1.5 eV of the Fermi level it is lowest (0.42) at −0.70 eV.", "The rest of the states lies in shells that aren't named, such as most elements' outer s, or in no orbital, as between the atoms. At the Fermi level it is so large that the named shells are a poor description. Most metals' empty p shells aren't projected on, so their neighbours' counts and shares take in part of that weight."]}, "run_times": {"this_property": ["Our DFT code, r²SCAN single point with density of states (5 atoms, 10×10×10 k-mesh, 18×18×18 k-mesh for the density of states): 41 s on 16 vCPUs (AMD EPYC)."]}}